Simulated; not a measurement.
{"title": "HCl breaking the Si–O back bond of (*O)₃SiF, with H₂O as the proton's relay, on α-cristobalite SiO₂(101) with 4.9 single silanols per nm²", "sort": "cleavage of a back bond", "process": "chemical etching, by neutral molecules or atoms in a vacuum, with no ions, light or solvent", "equation": "(*O)₃SiF + HCl(g) + H₂O(g) → (*O)₂SiClF + *OH + H₂O(g)", "notation": "A star marks an atom that is bound to the rest of the solid, a dot a dangling bond, and (g) one molecule or atom in the gas.", "surface": "α-cristobalite SiO₂(101) with 4.9 single silanols per nm². On the reacting Si atom, F took the place of OH.", "molecules": ["HCl, hydrogen chloride", "H₂O, water"], "series": [{"series": "A molecule breaks one of a surface atom's bonds (the proton's relay: H₂O; the surface: α-cristobalite SiO₂(101) with 4.9 single silanols per nm²; the site: 1; the bond: to *O (a back bond); the atom's end groups: F; the atom's bonds to the solid: 3)", "what_changes": "the etchant", "here": "HCl"}, {"series": "A molecule breaks one of a surface atom's bonds (the etchant: HCl; the surface: α-cristobalite SiO₂(101) with 4.9 single silanols per nm²; the site: 1; the bond: to *O (a back bond); the atom's end groups: F; the atom's bonds to the solid: 3)", "what_changes": "the proton's relay", "here": "H₂O"}, {"series": "A molecule breaks one of a surface atom's bonds (the etchant: HCl; the proton's relay: H₂O; the surface: α-cristobalite SiO₂(101) with 4.9 single silanols per nm²; the site: 1; the bond: to *O (a back bond); the atom's bonds to the solid: 3)", "what_changes": "the atom's end groups", "here": "F"}, {"series": "A molecule breaks one of a surface atom's bonds (the etchant: HCl; the proton's relay: H₂O; the atom's end groups: F; the atom's bonds to the solid: 3; the kind of bond: one to the solid)", "what_changes": "the surface and its site", "here": "α-cristobalite SiO₂(101) with 4.9 single silanols per nm²; site 1; (*O)₃SiF; bond to *O (a back bond)"}, {"series": "A molecule breaks one of a surface atom's bonds (the etchant: HCl; the proton's relay: H₂O; the surface: α-cristobalite SiO₂(101) with 4.9 single silanols per nm²; the site: 1; the atom's end groups at first: F; the kind of bond: one to the solid; the earlier steps' gas: HF)", "what_changes": "the number of earlier steps on that atom", "here": "0, (*O)₃SiF, bond to *O (a back bond)"}], "method": {"slab": "The slab was cut from the bulk crystal, with two sheets of tetrahedra. Its lowest layers are held at the bulk's places, and their cut bonds are capped with H. Its top was annealed with the learned potential PET-MAD-S 1.6, and r²SCAN+rVV10 then chose among several forms. For this record DFT relaxed all but the 40 held atoms of the slab's 111 (Si₃₂H₁₅O₆₃F), in a periodic cell of 12.86 by 12.86 Å at 99° (1.63 nm²) that is 25 Å high. The cell's sides and the held atoms' places were set beforehand, with our DFT code, another plane-wave PAW code.", "dft": "Plane-wave PAW DFT in VASP 6.6.1, with a cutoff of 500 eV, the Γ point alone, Gaussian smearing of 0.01 eV and a dipole correction. Each gas is one molecule in a box, at the same cutoff. The PAW datasets are VASP's Cl_h, F_GW_new, H_GW, O_GW_new and Si, whose projectors are applied in real space on slabs. Structures were converged on r²SCAN+rVV10's own forces, to 0.03 eV/Å unless a doubt says otherwise, by our optimiser, in which a learned potential only chooses the next point. Each energy is then a single point from a fresh start, with its total moment held at a whole number. Where a closed shell on a slab had orbitals that polarise easily, or a narrow gap, a start with opposed moments was tried too, and a triplet if that won, if the gap was narrow or, in r²SCAN+rVV10, if one atom had filled and empty levels close together. A molecule with a small gap was tried at other total moments. Other methods began from r²SCAN+rVV10's moments, and on a slab kept an open shell's total. The lowest state is given, and that search can miss a lower one. The values in HSE06-D3(BJ), rev-vdW-DF2 and RPBE are such single points on r²SCAN+rVV10's structures, and not those methods' own minima or saddles. RPBE has no dispersion term, so can put a state that dispersion binds, as it does a large adsorbed molecule, far too high. Short launches in RPBE start each run, seed its spins, and print the charges of r²SCAN+rVV10's orbitals, which they then hold still. Their energies and forces, of which VASP can warn, aren't used. HSE06's exact exchange is on VASP's coarser grid (PRECFOCK = Fast), which by an estimate puts about 1% of such cases off by 0.02 to 0.05 eV, or over 10% of a small value.", "search": "Paths were searched with the potential PET-MAD (PET-MAD-S 1.6, learned from r²SCAN without spin), with D3(BJ) added. From 3 choices of reacting atoms it relaxed 200 poses with the bonds half made, tried to climb from 33 of them to saddles, and drove the bonds from 16 other starts, and found 7 paths, repeats included. 5 of the lowest paths were then tried in DFT. The record gives one that runs downhill from the gas if there is one, and otherwise the lowest, preferring those without side reactions. Each saddle has a negative curvature in DFT, and was followed down on both sides. A lower path, or another reaction altogether, may exist. Any barrier between the gas and the path's start wasn't searched for in DFT. Beside those counts, a second search from 38 new starts, with another learned potential, offered DFT two further paths. The lowest product was also sought by a second search, from new starts. Adsorbed forms were then sought again, by 236 relaxations on PET-MAD, this time also keeping those in which a proton passes to a base. DFT relaxed 2 of the new forms, which gave the adsorbed complex.", "clusters": "A value “on a cluster” is the slab's in HSE06-D3(BJ), plus the named method's less HSE06-D3(BJ)'s on H8ClFO4Si2, which is cut from each structure around the reacting atoms, with H on its 5 cut bonds. A gas is its own cluster. Those runs are PySCF's, all-electron and scalar-relativistic (X2C), with density fitting and no counterpoise correction. The functionals are in x2c-TZVPPall with added diffuse functions, and the VV10 and rVV10 terms are evaluated on densities that were converged without them. CCSD(T) is on restricted Hartree–Fock orbitals in x2c-TZVPPall, with a frozen core, and without the empty natural orbitals that MP2 and HSE06 hardly fill. MP2 adds those orbitals and the step to x2c-QZVPPall with diffuse functions, without extrapolating. Whatever the cluster leaves out, such as most of a molecule's binding by dispersion, stays the hybrid's. As a test of the cut, the change from r²SCAN+rVV10 to HSE06-D3(BJ) in the barrier differs by 0.03 eV between cluster and slab, or 2% of that value. In six steps of deposition, ωB97M-V's values on a cluster lay a mean 0.07 eV (6%) from its values on the whole slab in our DFT code, mostly binding more, and 0.19 eV (25%) for one adsorption.", "zero_point_terms": "They are harmonic, from the vibrations of 11 atoms at and around the reacting bonds, with all the others held. DFT's are from central differences of 0.03 Å, which soften the turning of an X–H, so that a free H₂'s or HF's reads up to about 200i cm⁻¹. "}, "known_errors": ["Where 17 saddles from the same search were set against experiments, mostly for small molecules on silicon and metals, r²SCAN+rVV10's energy from the gas was off by 0.38 eV on average (70% of their mean size), and too low in 16. Against seven measured activation energies of eliminations from silanes, halodisilanes and germanes in the gas, r²SCAN+rVV10 with zero-point terms was off by 0.18 eV on average (8%), and missed our mark on the changes between like reactions (0.28 eV off, or about 100% of their mean size). On those molecules ωB97M-V (7%) and CCSD(T) (5%) met our marks. The highest step of one atom's removal didn't predict the measured activation energies of eight whole etches of Si and SiO₂, and missed our mark. Three of those, all by halogens or their atoms, had a stage for which no path to a stable product was found, and the other five were off by 0.8 eV on average (about 80%). These checks, and any counts of repeated searches, are from calculations in our DFT code, another code. The quickest 26 of 28 steps that were searched afresh in both codes had the same sort of outcome, though in one a search found only a part of the path. Their r²SCAN+rVV10 barriers and other energies differed by a mean 0.018 eV (under 2%), and by at most 0.05 eV but for two reaction energies (0.13 and 0.28 eV), whose searches probably found different products. The other 2 weren't compared.", "In a random 44 steps with a whole barrier, a harder search from another seed moved that by a mean 0.04 eV (3%), and lowered no highest saddle by over 0.05 eV, but in two it found only a barrier 0.3 or 0.5 eV (5 or 48%) higher. Of eight with a partial or stray path, it lowered one by 1.05 eV (75% of those barriers' mean). Of 11 with no barrier, it gave a saddle in one. ", "Energies are electronic ones, extrapolated to no smearing, with no zero-point, thermal or entropy terms and no spin–orbit coupling. They hold for this slab and coverage, and the slab's size wasn't varied for this case.", "A lower adsorbed form may still lie nearby. "], "doubts": ["Some of these results are doubtful; see the notes after them."], "reacting_bonds": {"mechanism_searched": "The reacting Si atom gains Cl, and the O atom from which it parts gains H. The proton goes by way of H₂O, which takes it and gives up one of its own.", "site_and_mechanism": "by a relay", "bonds_to_form": ["Si81–Cl112", "O114–H113", "O78–H115"], "bonds_to_break": ["Cl112–H113", "O114–H115", "Si81–O78"]}, "outcome": "Two saddles were found on the path. The step's largest rise is from the adsorbed complex to the products apart.", "values": [{"quantity": "barrier", "definition": "The energy of saddle 2 less that of the adsorbed complex. It's the path's largest rise from a minimum to a later saddle. The path itself starts 0.50 eV above the latter, and no barrier between those two was calculated. Each method takes its own largest such value, among the sound states that it calculated, so in CCSD(T) on a cluster, HSE06-D3(BJ), RPBE and ωB97M-V on a cluster it's from the adsorbed complex to saddle 1.", "eV": {"r²SCAN+rVV10": 1.87, "CCSD(T) on a cluster": 2.01, "HSE06-D3(BJ)": 1.95, "rev-vdW-DF2": 1.84, "RPBE": 2.05, "ωB97M-V on a cluster": 1.96}, "agreement": "The slab's 3 methods with dispersion span 0.11 eV, or 6% of r²SCAN+rVV10's value.", "zero_point_term_to_add_eV": {"r²SCAN+rVV10": -0.05}}, {"quantity": "saddle's energy from the gas", "definition": "The energy of saddle 2 less that of the reactants apart. It's negative where the saddle lies below the gas's level. Each method takes its own largest such value, among the sound states that it calculated, so in CCSD(T) on a cluster, HSE06-D3(BJ), RPBE and ωB97M-V on a cluster it's from the reactants apart to saddle 1.", "eV": {"r²SCAN+rVV10": 0.46, "CCSD(T) on a cluster": 0.91, "HSE06-D3(BJ)": 0.61, "rev-vdW-DF2": 0.55, "RPBE": 1.62, "ωB97M-V on a cluster": 0.69}, "agreement": "The slab's 3 methods with dispersion agree on the sign, and span 0.15 eV, or 33% of r²SCAN+rVV10's value. RPBE, without dispersion, has the same sign as r²SCAN+rVV10.", "zero_point_term_to_add_eV": {"r²SCAN+rVV10": 0.21}}, {"quantity": "reverse barrier", "definition": "The energy of saddle 2 less that of the path's end. It's the largest such rise on the way back from the path's end. Each method takes its own largest such value, among the sound states that it calculated, so in CCSD(T) on a cluster, HSE06-D3(BJ), RPBE and ωB97M-V on a cluster it's from the path's end to saddle 1.", "eV": {"r²SCAN+rVV10": 0.27, "CCSD(T) on a cluster": 0.49, "HSE06-D3(BJ)": 0.34, "rev-vdW-DF2": 0.23, "RPBE": 0.61, "ωB97M-V on a cluster": 0.4}, "agreement": "The slab's 3 methods with dispersion span 0.11 eV, or 41% of r²SCAN+rVV10's value.", "zero_point_term_to_add_eV": {"r²SCAN+rVV10": -0.01}}, {"quantity": "largest rise", "definition": "Each method's own largest rise from one state to a later one, between the reactants and the products, among the states that it calculated. In r²SCAN+rVV10 it's from the adsorbed complex to the products apart. In r²SCAN+rVV10 its surface after the step lies 0.73 eV above the lowest product found, so a better way to the gas may need up to that much less.", "eV": {"r²SCAN+rVV10": 2.21, "CCSD(T) on a cluster": 2.05, "HSE06-D3(BJ)": 2.16, "rev-vdW-DF2": 2.15, "RPBE": 2.05, "ωB97M-V on a cluster": 2.12}, "agreement": "The slab's 3 methods with dispersion span 0.06 eV, or 3% of r²SCAN+rVV10's value.", "zero_point_term_to_add_eV": {"r²SCAN+rVV10": -0.13}}, {"quantity": "adsorption energy", "definition": "The energy of the adsorbed complex less that of the reactants apart. It's negative where the gas binds, and includes a proton's move to a base. Only places near the reacting sites were searched.", "eV": {"r²SCAN+rVV10": -1.41, "CCSD(T) on a cluster": -1.11, "HSE06-D3(BJ)": -1.34, "rev-vdW-DF2": -1.29, "RPBE": -0.44, "ωB97M-V on a cluster": -1.27}, "agreement": "The slab's 3 methods with dispersion agree on the sign, and span 0.12 eV, or 9% of r²SCAN+rVV10's value. RPBE, without dispersion, has the same sign as r²SCAN+rVV10.", "zero_point_term_to_add_eV": {"r²SCAN+rVV10": 0.26}}, {"quantity": "reaction energy", "definition": "The energy of the products apart less that of the reactants apart. It's negative where the step releases energy. The surface after was relaxed from this path's end, and may not be in its lowest form.", "eV": {"r²SCAN+rVV10": 0.81, "CCSD(T) on a cluster": 0.94, "HSE06-D3(BJ)": 0.82, "rev-vdW-DF2": 0.86, "RPBE": 1.19, "ωB97M-V on a cluster": 0.85}, "agreement": "The slab's 3 methods with dispersion agree on the sign, and span 0.05 eV, or 6% of r²SCAN+rVV10's value. RPBE, without dispersion, has the same sign as r²SCAN+rVV10.", "zero_point_term_to_add_eV": {"r²SCAN+rVV10": 0.13}}, {"quantity": "reaction energy to the lowest product found", "definition": "The same equation's energy, to the lowest product of a separate search over sites and conformers, which a learned potential proposed and DFT relaxed. No path to that product was calculated. This case's series take this value. Its route or site: by a relay. In it O57 is bonded to H115 and Si53; Si81 is bonded to F111, O78, O85 and Cl112; Cl112 is bonded to Si81; H115 is bonded to O57.", "eV": {"r²SCAN+rVV10": 0.08, "HSE06-D3(BJ)": 0.12, "rev-vdW-DF2": 0.11, "RPBE": 0.49}, "agreement": "The slab's 3 methods with dispersion agree on the sign, and span 0.04 eV. RPBE, without dispersion, has the same sign as r²SCAN+rVV10."}, {"quantity": "reaction energy before anything leaves", "definition": "The energy of the path's end less that of the reactants apart.", "eV": {"r²SCAN+rVV10": 0.2, "CCSD(T) on a cluster": 0.42, "HSE06-D3(BJ)": 0.27, "rev-vdW-DF2": 0.32, "RPBE": 1.01, "ωB97M-V on a cluster": 0.29}, "agreement": "The slab's 3 methods with dispersion agree on the sign, and span 0.12 eV, or 60% of r²SCAN+rVV10's value. RPBE, without dispersion, has the same sign as r²SCAN+rVV10.", "zero_point_term_to_add_eV": {"r²SCAN+rVV10": 0.22}}, {"quantity": "desorption energy of what leaves", "definition": "The energy of the products apart less that of the path's end. It includes the surface's relaxation afterwards, and no barrier to it was searched for. In r²SCAN+rVV10 its surface after the step lies 0.73 eV above the lowest product found, so a better way to the gas may need up to that much less.", "eV": {"r²SCAN+rVV10": 0.61, "CCSD(T) on a cluster": 0.53, "HSE06-D3(BJ)": 0.55, "rev-vdW-DF2": 0.55, "RPBE": 0.19, "ωB97M-V on a cluster": 0.56}, "agreement": "The slab's 3 methods with dispersion agree on the sign, and span 0.06 eV, or 10% of r²SCAN+rVV10's value. RPBE, without dispersion, has the same sign as r²SCAN+rVV10.", "zero_point_term_to_add_eV": {"r²SCAN+rVV10": -0.09}}], "rate_constants": {"about": "log₁₀ of rates in s⁻¹ over one saddle at one site, by harmonic transition-state theory. Each takes its method's energies, and r²SCAN+rVV10's quantum vibrations of the atoms that the zero-point terms cover, with those under 50 cm⁻¹ raised to that. The spread is that of the methods with dispersion. It isn't the whole error, since tunnelling, other paths, anharmonic motion and the other atoms' entropy are left out. None is given where a barrier is too low for the theory, or from a molecule that the method binds by under 3kT. They haven't been checked against measurements, and aren't rates of growth or etching.", "tables": [{"of": "From the adsorbed complex over saddle 2. The products lie above this saddle, so the whole step can be far slower. In CCSD(T) on a cluster, HSE06-D3(BJ), RPBE and ωB97M-V on a cluster another of the path's rises is larger, so there the step can be slower than this.", "rates": [{"celsius": 25, "log10_per_second": {"r²SCAN+rVV10": -17.7, "CCSD(T) on a cluster": -18.4, "HSE06-D3(BJ)": -18.5, "rev-vdW-DF2": -17.3, "RPBE": -18.5, "ωB97M-V on a cluster": -17.8}, "spread_in_decades": 1.2}, {"celsius": 250, "log10_per_second": {"r²SCAN+rVV10": -4.1, "CCSD(T) on a cluster": -4.5, "HSE06-D3(BJ)": -4.6, "rev-vdW-DF2": -3.9, "RPBE": -4.6, "ωB97M-V on a cluster": -4.2}, "spread_in_decades": 0.7}, {"celsius": 600, "log10_per_second": {"r²SCAN+rVV10": 3.2, "CCSD(T) on a cluster": 3.0, "HSE06-D3(BJ)": 2.9, "rev-vdW-DF2": 3.3, "RPBE": null, "ωB97M-V on a cluster": 3.2}, "spread_in_decades": 0.4}]}, {"of": "Backwards from the path's end over saddle 2. The molecule can desorb instead, so this doesn't rank gases by how readily they react. In CCSD(T) on a cluster, HSE06-D3(BJ), RPBE and ωB97M-V on a cluster another of the path's rises is larger, so there the step can be slower than this.", "rates": [{"celsius": 25, "log10_per_second": {"r²SCAN+rVV10": 7.6, "CCSD(T) on a cluster": 5.5, "HSE06-D3(BJ)": 7.0, "rev-vdW-DF2": 8.1, "RPBE": 4.0, "ωB97M-V on a cluster": 6.9}, "spread_in_decades": 2.6}, {"celsius": 250, "log10_per_second": {"r²SCAN+rVV10": 9.3, "CCSD(T) on a cluster": 8.1, "HSE06-D3(BJ)": 9.0, "rev-vdW-DF2": 9.6, "RPBE": null, "ωB97M-V on a cluster": 8.9}, "spread_in_decades": 1.5}, {"celsius": 600, "log10_per_second": {"r²SCAN+rVV10": 10.2, "CCSD(T) on a cluster": 9.5, "HSE06-D3(BJ)": 10.0, "rev-vdW-DF2": 10.4, "RPBE": null, "ωB97M-V on a cluster": 10.0}, "spread_in_decades": 0.9}]}]}, "notes": ["In the adsorbed complex a proton is already shared or has passed to a base, and no other bond has changed. That is the lowest state found before the highest saddle."], "states": {"about": "All of these are r²SCAN+rVV10's, unless a key names another method. An atom's number is its place in the cell, and a bonded neighbour is any atom within about 1.3 times the sum of the covalent radii, which at a saddle can be a mere contact. Energies count from the surface before the step, with any arriving gas far away. An imaginary wavenumber is from DFT's curvature along a direction that the optimiser's model gave, so its size is roughly a lower limit. Stiff vibrations are the harmonic ones above 1300 cm⁻¹, of the atoms around the reacting bonds alone. A slab's gap and edges are those of the whole thin slab at its k-points, surface states and underside included, so they aren't the material's own. Where a molecule has no bound empty level, its LUMO is a state of its box. The dipole is the whole cell's, and is positive where its positive end is on top. Bader's charges are from VASP's smooth valence density, in basins that critic2 found, and in tests lay up to 0.23 e from those of our DFT code (about 6% of Si's, and 10% of H's). ", "in_order": [{"state": "the surface before the step", "is": "a minimum", "lengths_Å": {"Si81–O78": 1.61}, "bonded_neighbours_Å": {"O78": "Si81 1.61, Si54 1.62", "Si81": "F111 1.58, O85 1.61, O57 1.61, O78 1.61"}, "bader_charges_e": {"O78": -1.63, "Si81": 3.26}, "gap_eV": {"r²SCAN+rVV10": 6.68, "HSE06-D3(BJ)": 7.75}, "band_edges_from_the_vacuum_eV": {"r²SCAN+rVV10": {"highest_filled": -8.21, "lowest_empty": -1.53}, "HSE06-D3(BJ)": {"highest_filled": -9.15, "lowest_empty": -1.4}}, "dipole_e_Å": -0.08, "angles_deg": {"Si81–O78–Si54": 138}}, {"state": "the first arriving gas", "is": "a molecule of HCl", "lengths_Å": {"Cl112–H113": 1.28}, "stiff_vibrations_per_cm": [2979], "bonded_neighbours_Å": {"Cl112": "H113 1.28", "H113": "Cl112 1.28"}, "bader_charges_e": {"Cl112": -0.3, "H113": 0.3}, "homo_lumo_gap_eV": {"r²SCAN+rVV10": 7.79, "HSE06-D3(BJ)": 8.3}}, {"state": "the second arriving gas", "is": "a molecule of H₂O", "lengths_Å": {"O114–H115": 0.96}, "stiff_vibrations_per_cm": [1629, 3778, 3882], "bonded_neighbours_Å": {"O114": "H115 0.96, H116 0.96", "H115": "O114 0.96"}, "bader_charges_e": {"O114": -1.25, "H115": 0.62}, "homo_lumo_gap_eV": {"r²SCAN+rVV10": 7.19, "HSE06-D3(BJ)": 7.95}}, {"state": "the adsorbed complex", "is": "a minimum off the path, the lowest that was found before the step's heavy atoms react, which may lie at another site", "energy_eV": -1.41, "lengths_Å": {"O114–H113": 1.05, "Cl112–H113": 3.08, "O114–H115": 1.01, "H113–O107": 1.45, "Cl112–H110": 1.9}, "stiff_vibrations_per_cm": [1635, 1756, 2332, 2888, 3102], "bonded_neighbours_Å": {"O107": "H110 1.02, Si84 1.64", "H110": "O107 1.02", "Cl112": "none", "H113": "O114 1.05", "O114": "H116 1.00, H115 1.01, H113 1.05", "H115": "O114 1.01"}, "bader_charges_e": {"O107": -1.47, "H110": 0.64, "Cl112": -0.72, "H113": 0.7, "O114": -1.33, "H115": 0.7, "sum over the atoms from the gas": 0.05}, "gap_eV": {"r²SCAN+rVV10": 5.41, "HSE06-D3(BJ)": 6.21}, "dipole_e_Å": -0.49}, {"state": "the path's start", "is": "a minimum", "energy_eV": -0.9, "lengths_Å": {"Si81–Cl112": 5.3, "O114–H113": 1.4, "O78–H115": 3.25, "Cl112–H113": 1.42, "O114–H115": 0.98, "Si81–O78": 1.61}, "stiff_vibrations_per_cm": [1399, 1645, 3473, 3714], "bonded_neighbours_Å": {"O78": "Si81 1.61, Si54 1.62", "Si81": "F111 1.59, O85 1.60, O57 1.60, O78 1.61", "Cl112": "H113 1.42", "H113": "Cl112 1.42", "O114": "H116 0.97, H115 0.98", "H115": "O114 0.98"}, "bader_charges_e": {"O78": -1.63, "Si81": 3.26, "Cl112": -0.57, "H113": 0.5, "O114": -1.23, "H115": 0.67, "sum over the atoms from the gas": 0.02}, "gap_eV": {"r²SCAN+rVV10": 6.0, "HSE06-D3(BJ)": 6.85}, "dipole_e_Å": -0.44}, {"state": "saddle 1", "is": "a saddle", "energy_eV": 0.45, "lengths_Å": {"Si81–Cl112": 2.17, "O114–H113": 0.98, "O78–H115": 1.19, "Cl112–H113": 2.25, "O114–H115": 1.24, "Si81–O78": 1.74}, "angles_deg": {"H113–Cl112–Si81": 81, "O78–Si81–Cl112": 109, "Cl112–H113–O114": 139, "H115–O114–H113": 102, "O114–H115–O78": 169, "Si81–O78–H115": 103}, "stiff_vibrations_per_cm": [1335, 1596, 1728, 3418, 3447], "bonded_neighbours_Å": {"O78": "H115 1.19, Si54 1.68, Si81 1.74", "Si81": "O57 1.64, O85 1.69, O78 1.74, F111 1.69, Cl112 2.17", "Cl112": "Si81 2.17", "H113": "O114 0.98", "O114": "H113 0.98, H116 0.98, H115 1.24", "H115": "O78 1.19, O114 1.24"}, "bader_charges_e": {"O78": -1.57, "Si81": 3.2, "Cl112": -0.74, "H113": 0.67, "O114": -1.28, "H115": 0.67}, "gap_eV": {"r²SCAN+rVV10": 6.0, "HSE06-D3(BJ)": 6.93}, "dipole_e_Å": -0.14}, {"state": "intermediate 1", "is": "a minimum", "energy_eV": 0.44, "lengths_Å": {"Si81–Cl112": 2.14, "O114–H113": 0.98, "O78–H115": 1.06, "Cl112–H113": 2.41, "O114–H115": 1.46, "Si81–O78": 1.78}}, {"state": "saddle 2", "is": "a saddle", "energy_eV": 0.46, "lengths_Å": {"Si81–Cl112": 2.12, "O114–H113": 0.97, "O78–H115": 1.01, "Cl112–H113": 2.99, "O114–H115": 1.61, "Si81–O78": 1.85}, "angles_deg": {"H113–Cl112–Si81": 70, "O78–Si81–Cl112": 134, "Cl112–H113–O114": 134, "H115–O114–H113": 107, "O114–H115–O78": 159, "Si81–O78–H115": 105}, "stiff_vibrations_per_cm": [1366, 1624, 2860, 3673, 3747], "bonded_neighbours_Å": {"O78": "H115 1.01, Si54 1.69, Si81 1.85", "Si81": "O57 1.62, O85 1.68, O78 1.85, F111 1.68, Cl112 2.12", "Cl112": "Si81 2.12", "H113": "O114 0.97", "O114": "H113 0.97, H116 0.97", "H115": "O78 1.01"}, "bader_charges_e": {"O78": -1.55, "Si81": 3.2, "Cl112": -0.75, "H113": 0.7, "O114": -1.34, "H115": 0.7}, "gap_eV": {"r²SCAN+rVV10": 5.84, "HSE06-D3(BJ)": 6.74}, "dipole_e_Å": -0.1}, {"state": "the path's end", "is": "a minimum", "energy_eV": 0.2, "lengths_Å": {"Si81–Cl112": 2.04, "O114–H113": 0.96, "O78–H115": 0.97, "Cl112–H113": 4.03, "O114–H115": 1.88, "Si81–O78": 2.78}, "stiff_vibrations_per_cm": [1609, 3563, 3739, 3837], "bonded_neighbours_Å": {"O78": "H115 0.97, Si54 1.61", "Si81": "F111 1.60, O85 1.60, O57 1.61, Cl112 2.04", "Cl112": "Si81 2.04", "H113": "O114 0.96", "O114": "H113 0.96, H116 0.97", "H115": "O78 0.97"}, "bader_charges_e": {"O78": -1.5, "Si81": 3.19, "Cl112": -0.75, "H113": 0.63, "O114": -1.27, "H115": 0.69}, "gap_eV": {"r²SCAN+rVV10": 6.4, "HSE06-D3(BJ)": 7.39}, "dipole_e_Å": 0.16}, {"state": "the surface after the step", "is": "a minimum", "lengths_Å": {"Si81–Cl112": 2.03, "O78–H115": 0.96, "Si81–O78": 2.89}, "stiff_vibrations_per_cm": [3813], "bonded_neighbours_Å": {"O78": "H115 0.96, Si54 1.62", "Si81": "F111 1.59, O85 1.60, O57 1.62, Cl112 2.03", "Cl112": "Si81 2.03", "H115": "O78 0.96"}, "bader_charges_e": {"O78": -1.48, "Si81": 3.18, "Cl112": -0.75, "H115": 0.69}, "gap_eV": {"r²SCAN+rVV10": 6.45, "HSE06-D3(BJ)": 7.43}, "band_edges_from_the_vacuum_eV": {"r²SCAN+rVV10": {"highest_filled": -7.88, "lowest_empty": -1.43}, "HSE06-D3(BJ)": {"highest_filled": -8.8, "lowest_empty": -1.38}}, "dipole_e_Å": 0.12}, {"state": "the leaving gas", "is": "a molecule of H₂O", "lengths_Å": {"O114–H113": 0.96}, "stiff_vibrations_per_cm": [1634, 3779, 3882], "bonded_neighbours_Å": {"H113": "O114 0.96", "O114": "H116 0.96, H113 0.96"}, "bader_charges_e": {"H113": 0.61, "O114": -1.23}, "homo_lumo_gap_eV": {"r²SCAN+rVV10": 7.19, "HSE06-D3(BJ)": 7.96}}]}, "structures": {"about": "Positions in Å of the reacting groups and the atoms that hold them, with the vacuum along +z. The minima and saddles are r²SCAN+rVV10's. The slab is periodic in its plane, so two bonded atoms may be printed a cell apart.", "the path's start": "Si54 4.64 0.35 11.26; O57 7.34 -1.64 11.72; O78 5.81 0.39 12.39; Si81 7.17 -0.41 12.73; O85 8.43 0.57 12.81; F111 6.97 -0.97 14.21; Cl112 3.81 -1.69 16.64; H113 4.50 -0.49 16.31; O114 5.22 0.64 15.91; H115 4.67 1.20 15.32; H116 5.92 0.26 15.35", "saddle 1": "Si54 4.60 0.43 11.34; O57 7.55 -1.34 11.58; O78 5.79 0.49 12.54; Si81 7.11 -0.56 12.95; O85 8.24 0.69 12.82; F111 6.08 -1.83 13.36; Cl112 7.46 -0.47 15.09; H113 6.85 1.67 14.72; O114 6.17 2.17 14.22; H115 5.90 1.39 13.30; H116 6.60 2.93 13.77", "saddle 2": "Si54 4.64 0.44 11.33; O57 7.50 -1.46 11.67; O78 5.89 0.57 12.46; Si81 7.22 -0.60 13.02; O85 8.26 0.70 12.83; F111 5.93 -1.53 13.54; Cl112 8.10 -1.02 14.90; H113 6.96 1.74 14.91; O114 6.21 2.16 14.47; H115 5.95 1.35 13.10; H116 6.54 3.02 14.18", "the path's end": "Si54 4.74 0.55 11.33; O57 7.55 -1.73 12.07; O78 6.04 0.99 12.17; Si81 7.81 -0.80 13.36; O85 8.57 0.56 12.97; F111 6.41 -0.60 14.11; Cl112 8.84 -1.67 14.89; H113 6.70 1.72 15.33; O114 6.04 2.14 14.78; H115 5.98 1.38 13.06; H116 6.34 3.05 14.63"}, "notes_on_the_results": {"doubts": ["The path's start lies 0.50 eV above the adsorbed complex. No path up to it was converged, so a higher saddle may lie there."]}, "run_times": ["search for the lowest product with the learned potential PET-MAD and D3(BJ), 2 runs (113 to 116 atoms): 360 to 403 s each on 16 vCPUs (AMD EPYC, Intel Xeon).", "search for the step's paths with the learned potential PET-MAD and D3(BJ) (116 atoms): 6,355 s on 16 vCPUs (AMD EPYC).", "starts for a second search with the learned potential PET-MAD and D3(BJ) (116 atoms): 484 s on 8 vCPUs (AMD EPYC).", "searches for saddles and their ends with a learned potential, and not DFT (116 atoms): 212 s on one shared H100.", "single points on a second search's paths with the learned potential PET-MAD and D3(BJ) (116 atoms): 397 s on 4 vCPUs (AMD EPYC).", "first guesses at the step's saddles with the learned potential PET-MAD and D3(BJ) (113 atoms): 556 s on 16 vCPUs (AMD EPYC).", "relaxations with a learned potential, and not DFT (113 atoms): 63 s on one shared H100.", "checks of the proposed structures with the learned potential PET-MAD and D3(BJ) (113 atoms): 65 s on 8 vCPUs (AMD EPYC).", "search for adsorbed complexes with the learned potential PET-MAD and D3(BJ), 2 runs (116 atoms): 1,100 to 1,389 s each on 16 vCPUs (AMD EPYC).", "single points of a molecule or a capped cluster in HSE06-D3(BJ), ωB97M-V, r²SCAN+rVV10, in a triple-zeta basis, in PySCF, 10 runs (2 to 16 atoms): 6 to 137 s each on 8 vCPUs (AMD EPYC, Intel Xeon).", "CCSD(T) of a molecule or a capped cluster in a triple-zeta basis, with MP2 in a quadruple-zeta one, in PySCF, 4 runs (2 to 11 atoms): 6 to 105 s each on 8 vCPUs (AMD EPYC, Intel Xeon).", "CCSD(T) of a molecule or a capped cluster in a triple-zeta basis, with MP2 in a quadruple-zeta one, in PySCF, 6 runs (13 to 16 atoms): 192 to 748 s each on 16 vCPUs (AMD EPYC, Intel Xeon)."]}